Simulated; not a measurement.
{"material": "amorphous Si₈₄P₁₆ oxide", "family": "silicate glasses and oxynitrides", "design": {"base": "Si", "second": "P", "second_percent": 16, "third": null, "third_percent": 0, "fourth": null, "fourth_percent": 0, "nitrogen": 0}, "nominal_atomic_percent": {"O": 67.53, "P": 5.19, "Si": 27.27}, "method": "One cell of this glass, which learned potentials quenched from the melt and DFT then relaxed. One cell's values scatter about the glass's. Springs kept the hot anions from pairing. So fast a quench leaves more disorder than a real glass has, and the composition may really crystallise or unmix. VASP then calculated the cells in r²SCAN+rVV10 at one k-point, without spin. A cell counts as relaxed if no force is over 0.15 eV/Å. A learned potential proposes how the ions follow a strain or a field, and directions in which it slides are pinned. That can leave one cell's modulus a fifth too high. The moduli are Voigt's averages, an upper bound. Neighbours are counted within 1.32 times the cation's usual distance to its three nearest anions, and their means are over the cations. The mean bond length averages each kind of bond's median. The formation energy is from the elements' crystals and molecules, whose runs had their own cutoff and k-meshes, with no correction. The electrons' responses are plain r²SCAN's. The spectrum is of independent electrons on a finer mesh, with the empty bands raised by HSE06's shift. Tauc's line is fitted where α is 30,000 to 200,000 per cm, and no gap is given where it ends well below the cells' lowest transitions. The index is at 633 nm, from ε∞ in a finite field, with that spectrum's dispersion.", "check_against_measurements": {"summary": "Against measurements on dense films and bulk glasses of oxides and oxynitrides, this method's mean error, and its root-mean-square error in a change, were: density 1% low and 5% (45 cases); Young's modulus 18% low and 21% (29 cases); index 1% high and 3% (34 cases); dielectric constant κ 3% low and 37% (76 cases); Tauc gap 13% low and 23% (31 cases, and 1 with no value). Over amorphous materials of all sorts, they were 1% high and 2% for 50 bond lengths, and 1% high and 13% for 53 coordination numbers. No formation energy or thermal conductivity was compared.", "properties": {"density": {"bar": "met", "least_change_taken_as_resolved": "12%"}, "Young's modulus": {"bar": "missed, with an error in a change of 21% (23% among films), against a bar of 11% and 64% for predicting no change", "least_change_taken_as_resolved": "26%"}, "refractive index": {"bar": "missed, with an error in a change of 4.1% among films, against a bar of 3.5% and 19% for predicting no change", "least_change_taken_as_resolved": "7%"}, "dielectric constant κ": {"bar": "missed, with an error in a change of 37% (45% among films), against a bar of 15% and 90% for predicting no change", "least_change_taken_as_resolved": "57%"}, "Tauc gap": {"bar": "missed, with an error in a change of 23%, against a bar of 9% and 39% for predicting no change", "least_change_taken_as_resolved": "26%"}, "mean bond length": {"bar": "missed, with an error in a change of 2.7% among films, against a bar of 2% and 22% for predicting no change", "least_change_taken_as_resolved": "4%"}, "mean coordination number": {"bar": "missed, with an error in a change of 13% (15% among films), against a bar of 10% and 69% for predicting no change", "least_change_taken_as_resolved": "17%"}}}, "atoms_in_the_cell": {"O": 66, "P": 4, "Si": 28}, "density_g_per_cm3": 2.096, "youngs_modulus_gpa": 51.274, "mean_coordination": 4.0, "mean_bond_length_angstrom": 1.613, "formation_energy_ev_per_atom": -2.81, "static_dielectric_constant": 3.639, "refractive_index": 1.44, "tauc_gap_ev": 7.591, "bulk_modulus_gpa": 30.084, "shear_modulus_gpa": 21.084, "electronic_dielectric_constant": 2.052, "hse06_gap_between_levels_at_gamma_ev": 4.578, "failures": [], "structure_from_the_learned_potential": {"cubic_cell_side_angstrom": 11.626, "positions_angstrom": {"O": [[2.753, 0.161, 5.708], [9.974, 3.83, 9.588], [2.792, 9.83, 3.88], [8.217, 1.874, 11.496], [2.386, 2.229, 3.091], [4.65, 0.952, 3.246], [3.873, 11.481, 8.137], [4.88, 5.624, 0.854], [4.493, 3.248, 2.012], [4.055, 7.587, 3.579], [9.02, 7.048, 5.952], [5.788, 5.597, 3.266], [10.129, 8.516, 4.297], [6.458, 7.582, 1.831], [10.994, 3.142, 0.308], [10.826, 9.621, 7.651], [5.177, 10.026, 2.833], [9.231, 6.56, 2.521], [6.44, 11.317, 4.677], [2.879, 4.127, 9.277], [9.115, 1.698, 2.284], [10.819, 0.28, 6.254], [10.774, 6.041, 4.427], [11.515, 5.299, 2.145], [10.018, 7.305, 8.414], [9.902, 5.535, 11.556], [6.347, 0.745, 8.089], [8.236, 7.519, 11.585], [2.693, 4.308, 0.321], [9.429, 1.995, 4.779], [1.024, 0.075, 3.626], [1.218, 11.409, 7.828], [6.883, 0.361, 2.031], [7.837, 2.863, 8.43], [0.847, 10.018, 5.631], [7.416, 7.578, 7.951], [8.462, 9.293, 2.255], [8.902, 11.325, 0.348], [6.738, 9.812, 7.047], [4.369, 3.843, 7.161], [4.248, 5.463, 5.319], [0.624, 4.873, 10.423], [4.52, 2.116, 9.297], [11.447, 7.519, 6.243], [5.498, 11.331, 10.277], [11.468, 2.416, 3.256], [2.555, 2.045, 7.563], [5.619, 8.891, 9.212], [8.758, 0.565, 9.233], [9.2, 10.965, 4.362], [8.341, 0.715, 6.65], [0.823, 1.083, 1.219], [7.785, 5.182, 10.106], [3.187, 5.285, 2.835], [1.109, 7.885, 8.629], [8.575, 5.178, 7.684], [7.715, 9.781, 9.353], [1.488, 2.37, 10.634], [10.853, 0.908, 10.693], [4.964, 9.236, 5.316], [6.695, 9.556, 0.22], [9.514, 4.187, 3.281], [7.564, 8.973, 4.715], [4.219, 3.044, 4.77], [6.393, 4.037, 5.68], [7.423, 5.224, 1.037]], "P": [[10.267, 5.555, 2.862], [6.898, 8.961, 8.308], [4.941, 4.08, 5.725], [10.372, 7.28, 5.205]], "Si": [[6.2, 5.983, 1.75], [9.438, 0.555, 5.474], [2.591, 0.446, 7.309], [10.794, 4.385, 10.904], [1.019, 1.451, 2.786], [1.935, 3.951, 10.576], [3.569, 3.042, 8.329], [5.82, 11.503, 3.154], [9.886, 2.62, 3.365], [6.431, 9.868, 5.416], [8.344, 5.877, 11.499], [0.251, 1.837, 11.54], [9.243, 0.774, 10.744], [3.959, 2.399, 3.283], [8.518, 4.22, 8.996], [1.862, 10.848, 4.699], [11.413, 8.076, 7.9], [7.864, 1.281, 8.08], [5.029, 0.616, 8.976], [6.34, 9.965, 10.369], [4.23, 9.146, 3.856], [8.192, 0.92, 1.244], [8.848, 9.453, 3.835], [4.295, 6.01, 3.775], [8.817, 6.733, 7.545], [3.761, 4.611, 1.455], [7.588, 8.474, 1.119], [0.084, 10.721, 6.892]]}}, "structure_relaxed_by_dft": {"cubic_cell_side_angstrom": 11.591, "positions_angstrom": {"O": [[2.757, 0.119, 5.702], [9.931, 3.821, 9.545], [2.773, 9.758, 3.873], [8.171, 1.865, 11.446], [2.378, 2.283, 3.116], [4.587, 0.902, 3.201], [3.838, 11.427, 8.149], [4.885, 5.602, 0.848], [4.498, 3.207, 1.97], [4.061, 7.527, 3.585], [8.988, 7.028, 5.931], [5.783, 5.525, 3.264], [10.103, 8.5, 4.297], [6.458, 7.54, 1.867], [10.973, 3.164, 0.292], [10.736, 9.593, 7.588], [5.174, 9.96, 2.837], [9.222, 6.57, 2.493], [6.4, 11.296, 4.679], [2.883, 4.143, 9.207], [9.098, 1.69, 2.255], [10.77, 0.323, 6.24], [10.733, 6.032, 4.403], [11.496, 5.304, 2.13], [9.992, 7.27, 8.389], [9.882, 5.557, 11.486], [6.305, 0.717, 8.085], [8.189, 7.51, 11.545], [2.692, 4.29, 0.298], [9.367, 2.025, 4.758], [1.059, 0.089, 3.596], [1.189, 11.369, 7.805], [6.859, 0.359, 2.035], [7.773, 2.85, 8.416], [0.798, 10.004, 5.591], [7.406, 7.569, 7.952], [8.437, 9.281, 2.261], [8.869, 11.28, 0.335], [6.711, 9.781, 7.056], [4.417, 3.766, 7.13], [4.259, 5.398, 5.316], [0.629, 4.884, 10.354], [4.489, 2.107, 9.301], [11.413, 7.485, 6.23], [5.466, 11.3, 10.288], [11.424, 2.411, 3.256], [2.548, 2.029, 7.533], [5.596, 8.848, 9.214], [8.74, 0.559, 9.183], [9.176, 10.957, 4.343], [8.278, 0.714, 6.615], [0.856, 1.131, 1.208], [7.743, 5.173, 10.071], [3.191, 5.226, 2.826], [1.114, 7.931, 8.6], [8.536, 5.157, 7.649], [7.682, 9.761, 9.361], [1.483, 2.382, 10.554], [10.82, 0.917, 10.666], [4.941, 9.197, 5.323], [6.648, 9.529, 0.261], [9.483, 4.197, 3.23], [7.551, 8.963, 4.729], [4.311, 2.999, 4.736], [6.442, 4.032, 5.684], [7.429, 5.196, 1.04]], "P": [[10.246, 5.557, 2.838], [6.873, 8.94, 8.315], [4.992, 4.037, 5.71], [10.34, 7.263, 5.194]], "Si": [[6.202, 5.946, 1.758], [9.391, 0.583, 5.454], [2.574, 0.424, 7.297], [10.764, 4.397, 10.843], [1.033, 1.478, 2.782], [1.942, 3.962, 10.506], [3.57, 3.023, 8.295], [5.789, 11.45, 3.146], [9.843, 2.627, 3.34], [6.402, 9.847, 5.428], [8.317, 5.873, 11.454], [0.26, 1.853, 11.488], [9.211, 0.767, 10.698], [3.965, 2.379, 3.259], [8.466, 4.203, 8.961], [1.856, 10.799, 4.677], [11.373, 8.07, 7.883], [7.815, 1.271, 8.051], [4.992, 0.603, 8.984], [6.298, 9.929, 10.374], [4.219, 9.087, 3.857], [8.157, 0.91, 1.231], [8.824, 9.443, 3.835], [4.292, 5.954, 3.776], [8.783, 6.712, 7.524], [3.765, 4.58, 1.431], [7.561, 8.452, 1.137], [0.048, 10.702, 6.863]]}}, "run_times": ["melt and quench on the learned potential PET-MAD-S 1.6, 4 runs (102 atoms): 7,187 to 7,778 s each on 4 vCPUs (AMD EPYC).", "r²SCAN+rVV10 relaxation in VASP, 6 runs (98 to 102 atoms): 264 to 1,124 s each on 16 vCPUs (AMD EPYC, Intel Xeon).", "r²SCAN response to a field in VASP, 4 runs (98 to 102 atoms): 877 to 1,193 s each on 16 vCPUs (AMD EPYC, Intel Xeon).", "r²SCAN+rVV10 force constants in VASP, 4 runs (98 to 102 atoms): 394 to 978 s each on 16 vCPUs (AMD EPYC).", "r²SCAN+rVV10 elastic constants in VASP, 6 runs (98 to 102 atoms): 722 to 1,436 s each on 16 vCPUs (AMD EPYC, Intel Xeon).", "HSE06 levels in VASP, 4 runs (98 to 102 atoms): 115 to 162 s each on 16 vCPUs (AMD EPYC, Intel Xeon).", "r²SCAN optical spectrum in VASP, 4 runs (98 to 102 atoms): 301 to 1,085 s each on 16 vCPUs (AMD EPYC, Intel Xeon).", "melt and quench on the learned potential PET-MAD-S 1.6 (with VASP's single points, to correct its pressure), 2 runs (98 atoms): 4,792 to 4,874 s each on 4 vCPUs (AMD EPYC).", "r²SCAN response to a field in VASP (again, by damped steps, as the Born charges had missed their sum rule), 2 runs (98 to 102 atoms): 1,338 to 2,872 s each on 16 vCPUs (AMD EPYC, Intel Xeon)."]}